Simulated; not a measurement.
{"material": "HfO2 with Al on 3.12% of the cation sites, Gd on 3.12% of the cation sites and compensating vacancies on 1.56% of the O sites, stress-free", "series": ["HfO2 with 1 X on cation sites, 1 Gd on cation sites and 1 anion vacancy, in a cell of 32 formula units, stress-free: the element X changes", "HfO2 with 1 Al on cation sites, 1 X on cation sites and 1 anion vacancy, in a cell of 32 formula units, stress-free: the element X changes", "Fluorite oxides with 1 Al on cation sites, 1 Gd on cation sites and 1 anion vacancy, in a cell of 32 formula units, stress-free: the host changes", "HfO2 with n Al on cation sites, n Gd on cation sites and n anion vacancies, in a cell of 32 formula units, stress-free: the number n changes"], "method": "Plane-wave PAW DFT in our DFT code, with static nuclei, in a neutral periodic cell of 32 formula units, Hf30AlGdO63. Structures were searched with the learned potential PET-MAD, which also proposed the steps, and relaxed on r²SCAN+rVV10's forces at the k-point (¼, ¼, ¼). Values in r²SCAN, PBEsol and LDA are each relaxed again in that functional, on its own lattice, and HSE06's are single points on the r²SCAN+rVV10 structures. Energies, gaps and charges are taken on four k-points that include Γ, after a search for lower electronic states, which also tries spin in the main method, and in the others if the gap is narrow. A gap is between the last filled and the first empty level there, a defect's included. The smooth cutoff is centred at 570 eV, or 510 eV in HSE06. The cell's edges are free and its angles held, but for the monoclinic phase's own. The polar phase's long axis is a, its polar and spacer layers alternate along b, and its polar axis is c. Space groups are those of the pure oxides. Each phase was tested for a plateau by relaxing its atoms further, towards 0.001 eV/Å, and then its cell if they moved, and any fall of over 0.5 meV per formula unit was kept. The cations are in one fixed quasi-random arrangement. The 4f shell of Gd is held in the core. Coordinations are Hoppe's effective ones, with their weighted bond lengths. PET-MAD tried each compensating vacancy or guest anion on each site in turn, separately in each stress-free phase. The search for the tetragonal phase leans against forms in which Hf and Zr lose their eighth bond, and of two searches for a sevenfold phase, one that keeps it whole is preferred to one that half collapses. Two cells' levels are lined up by the mean electrostatic potential at their O atoms. There is no vibrational, surface or interface energy.", "known_errors": ["The checks against measurements give mean differences, for r²SCAN+rVV10 unless another method is named. Our marks were set beforehand. A value's is in brackets, and changes between compositions or stresses have to be within 50% of their size, with 80% going the right way.", "The polar phase's lattice constants, against measured ones of HfO2 with Ce, Y or Zr and of ZrO2: 0.6% off on 16 values (mark 1%). This met our marks.", "The HSE06 gap, against a film of Hf0.5Zr0.5O2: 6% too high on 1 value (mark 10%). This met our marks.", "The tetragonal phase's energy over the monoclinic's at 0 K, against the heats of that change in hot HfO2 and ZrO2: 28% too high on 2 values (mark 30%); the change is 98% off. This missed our marks.", "Whether the dopants with which one lab found a high remanent polarisation (Y, La, Sr, Ba, Nd, Sm and Er) favour polar over monoclinic HfO2, at 6.25%, more than those with a low one (Al, Ga, In, Mg, Co and Ni): 42 of 42 pairs go the right way. This met our marks. The order within either group wasn't tested.", "Which way HfO2's phases move with more Y, Sr, Ba, Mg or Ce, against experiment: 5 of 6 go the right way. This met our marks. The wrong one is Mg's.", "Other dopants weren't checked, nor the effects of vacancies or strain.", "VASP's r²SCAN+rVV10 differs by 6% on 23 energies (of 36 meV per formula unit on average).", "In undoped crystals, on 33 energies (of 47 meV per formula unit on average), the differences from the RPA are 6% for r²SCAN+rVV10, 33% for r²SCAN, 13% for PBEsol, 35% for LDA and 50% for HSE06.", "A doped cell's stress-free phases are searched twice, the second time harder. So a lower form may remain.", "Another quasi-random arrangement of the dopants changed 84 energies between phases by 24% on average, and 28 meV per formula unit at most."], "doubts": ["Some of these results are doubtful; see the notes after them."], "energy_over_the_polar_phase_meV_per_formula_unit": {"monoclinic (P2₁/c)": {"r²SCAN+rVV10": -43.1, "r²SCAN": -56.1, "PBEsol": -57.4, "LDA": -48.7, "HSE06": -62.2, "methods_agree_on_the_sign": "yes"}, "antipolar orthorhombic (Pbca)": {"r²SCAN+rVV10": -21.0, "r²SCAN": -15.1, "PBEsol": -17.4, "LDA": -20.6, "HSE06": -10.9, "methods_agree_on_the_sign": "yes"}, "tetragonal (P4₂/nmc)": {"r²SCAN+rVV10": 19.1, "r²SCAN": 18.8, "PBEsol": 18.9, "LDA": 14.1, "HSE06": 16.2, "methods_agree_on_the_sign": "yes"}, "non-polar orthorhombic (Pbcn)": {"r²SCAN+rVV10": 60.5, "r²SCAN": 22.9, "PBEsol": 58.2, "HSE06": 4.9, "methods_agree_on_the_sign": "yes among these, but there is no value in LDA"}}, "lowest_of_these": {"r²SCAN+rVV10": "monoclinic", "r²SCAN": "monoclinic", "PBEsol": "monoclinic", "LDA": "monoclinic", "HSE06": "monoclinic"}, "r²SCAN+rVV10_over_the_polar_phase_in_two_other_quasi_random_arrangements_searched_once_meV_per_formula_unit": [{"monoclinic": -49.5, "antipolar": -27.4, "tetragonal": 31.0, "Pbcn": 53.4}, {"monoclinic": -34.4, "antipolar": -12.3, "tetragonal": 26.2, "Pbcn": 66.0}], "changes": {"from": "HfO2, stress-free", "the monoclinic (P2₁/c) phase's energy over the polar phase's, in meV per formula unit": {"r²SCAN+rVV10": 1.1, "r²SCAN": 5.6, "PBEsol": 3.4, "LDA": 0.9, "HSE06": 7.1, "methods_agree_on_the_sign": "too close to tell"}, "the antipolar orthorhombic (Pbca) phase's energy over the polar phase's, in meV per formula unit": {"r²SCAN+rVV10": -1.2, "r²SCAN": 0.9, "PBEsol": -0.7, "LDA": -2.0, "HSE06": 2.5, "methods_agree_on_the_sign": "too close to tell"}, "the tetragonal (P4₂/nmc) phase's energy over the polar phase's, in meV per formula unit": {"r²SCAN+rVV10": -62.2, "r²SCAN": -63.9, "PBEsol": -56.4, "LDA": -54.2, "HSE06": -61.0, "methods_agree_on_the_sign": "yes"}, "the non-polar orthorhombic (Pbcn) phase's energy over the polar phase's, in meV per formula unit": {"r²SCAN+rVV10": -5.4, "r²SCAN": 2.5, "PBEsol": -4.4, "HSE06": 9.0, "methods_agree_on_the_sign": "no among these, but there is no value in LDA"}, "the polar phase's gap, in eV": {"r²SCAN+rVV10": -0.76, "r²SCAN": -0.66, "PBEsol": -0.6, "LDA": -0.65, "HSE06": -0.74, "methods_agree_on_the_sign": "yes"}, "the polar phase's last filled and first empty levels, in eV": {"HSE06": [0.03, -0.72]}}, "phases": {"polar orthorhombic (Pca2₁)": {"search": "PET-MAD relaxed 91 starts, of which 91 kept this phase, and r²SCAN+rVV10 refined 15.", "r²SCAN+rVV10": {"a_b_c_A": [5.24, 5.029, 5.064], "volume_per_cation_site_A3": 33.37, "by_element": {"Al": {"coordination": 4.9, "bond_A": 1.882, "bader_charge_e": 2.58}, "Hf": {"coordination": 6.6, "bond_A": 2.126, "bader_charge_e": 2.73}, "Gd": {"coordination": 6.8, "bond_A": 2.285, "bader_charge_e": 2.21}, "O": {"coordination": 3.3, "bond_A": 2.119, "bader_charge_e": -1.38}}, "mean_anion_shifts_from_fluorite_A": {"tetragonal_along_a": 0.35, "polar_along_c": 0.256, "antipolar_along_c": 0.267}, "rms_shift_from_the_pure_phase_A": 0.12}, "r²SCAN": {"a_b_c_A": [5.259, 5.041, 5.079]}, "PBEsol": {"a_b_c_A": [5.237, 5.029, 5.062]}, "LDA": {"a_b_c_A": [5.187, 4.989, 5.018]}, "gap_eV": {"r²SCAN+rVV10": 4.22, "r²SCAN": 4.32, "PBEsol": 3.78, "LDA": 3.72, "HSE06": 5.4}, "lowest_sites_found": [{"what": "anion vacancy", "bonded_sites": ["Al", "Hf", "Hf"], "nearest_dopant_A": 2.0}]}, "monoclinic (P2₁/c)": {"search": "PET-MAD relaxed 91 starts, of which 91 kept this phase, and r²SCAN+rVV10 refined 14.", "r²SCAN+rVV10": {"a_b_c_A": [5.252, 5.104, 5.179], "angles_deg": [90.0, 90.0, 99.4], "volume_per_cation_site_A3": 34.24, "by_element": {"Al": {"coordination": 4.9, "bond_A": 1.905, "bader_charge_e": 2.59}, "Hf": {"coordination": 6.6, "bond_A": 2.123, "bader_charge_e": 2.72}, "Gd": {"coordination": 6.7, "bond_A": 2.279, "bader_charge_e": 2.2}, "O": {"coordination": 3.4, "bond_A": 2.119, "bader_charge_e": -1.37}}}, "r²SCAN": {"a_b_c_A": [5.282, 5.126, 5.182], "angles_deg": [90.0, 90.0, 99.6]}, "PBEsol": {"a_b_c_A": [5.262, 5.109, 5.174], "angles_deg": [90.0, 90.0, 99.7]}, "LDA": {"a_b_c_A": [5.206, 5.06, 5.137], "angles_deg": [90.0, 90.0, 99.6]}, "gap_eV": {"r²SCAN+rVV10": 4.43, "r²SCAN": 4.46, "PBEsol": 3.92, "LDA": 3.88, "HSE06": 5.59}, "last_filled_and_first_empty_levels'_shifts_from_the_polar_phase_eV": {"HSE06": [-0.02, 0.18]}, "lowest_sites_found": [{"what": "anion vacancy", "bonded_sites": ["Al", "Hf", "Hf"], "nearest_dopant_A": 2.0}]}, "antipolar orthorhombic (Pbca)": {"search": "PET-MAD relaxed 91 starts, of which 90 kept this phase, and r²SCAN+rVV10 refined 13.", "r²SCAN+rVV10": {"a_b_c_A": [5.216, 4.999, 5.061], "volume_per_cation_site_A3": 32.99, "by_element": {"Al": {"coordination": 4.9, "bond_A": 1.9, "bader_charge_e": 2.59}, "Hf": {"coordination": 6.7, "bond_A": 2.129, "bader_charge_e": 2.73}, "Gd": {"coordination": 6.9, "bond_A": 2.3, "bader_charge_e": 2.21}, "O": {"coordination": 3.4, "bond_A": 2.122, "bader_charge_e": -1.37}}}, "r²SCAN": {"a_b_c_A": [5.226, 5.015, 5.075]}, "PBEsol": {"a_b_c_A": [5.214, 4.999, 5.059]}, "LDA": {"a_b_c_A": [5.172, 4.955, 5.013]}, "gap_eV": {"r²SCAN+rVV10": 4.65, "r²SCAN": 4.7, "PBEsol": 4.14, "LDA": 4.04, "HSE06": 5.81}, "last_filled_and_first_empty_levels'_shifts_from_the_polar_phase_eV": {"HSE06": [-0.12, 0.29]}, "lowest_sites_found": [{"what": "anion vacancy", "bonded_sites": ["Al", "Hf", "Hf"], "nearest_dopant_A": 2.1}]}, "tetragonal (P4₂/nmc)": {"search": "PET-MAD relaxed 91 starts, of which 91 kept this phase, and r²SCAN+rVV10 refined 18.", "r²SCAN+rVV10": {"a_b_c_A": [5.185, 5.071, 5.064], "volume_per_cation_site_A3": 33.29, "by_element": {"Al": {"coordination": 4.0, "bond_A": 1.773, "bader_charge_e": 2.57}, "Hf": {"coordination": 6.6, "bond_A": 2.13, "bader_charge_e": 2.73}, "Gd": {"coordination": 7.5, "bond_A": 2.339, "bader_charge_e": 2.22}, "O": {"coordination": 3.2, "bond_A": 2.119, "bader_charge_e": -1.38}}, "rms_shift_from_the_pure_phase_A": 0.29, "share_of_Hf_and_Zr_with_eight_bonds_of_those_that_vacancies_allow": 0.5}, "r²SCAN": {"a_b_c_A": [5.22, 5.092, 5.078]}, "PBEsol": {"a_b_c_A": [5.179, 5.071, 5.063]}, "LDA": {"a_b_c_A": [5.12, 5.028, 5.021]}, "gap_eV": {"r²SCAN+rVV10": 4.93, "r²SCAN": 4.96, "PBEsol": 4.37, "LDA": 4.31, "HSE06": 6.1}, "last_filled_and_first_empty_levels'_shifts_from_the_polar_phase_eV": {"HSE06": [-0.07, 0.64]}, "lowest_sites_found": [{"what": "anion vacancy", "bonded_sites": ["Al", "Hf", "Hf", "Hf"], "nearest_dopant_A": 2.1}]}, "non-polar orthorhombic (Pbcn)": {"search": "PET-MAD relaxed 91 starts, of which 91 kept this phase, and r²SCAN+rVV10 refined 6.", "r²SCAN+rVV10": {"a_b_c_A": [5.626, 4.951, 5.178], "volume_per_cation_site_A3": 36.06, "by_element": {"Al": {"coordination": 4.9, "bond_A": 1.871, "bader_charge_e": 2.58}, "Hf": {"coordination": 5.8, "bond_A": 2.079, "bader_charge_e": 2.73}, "Gd": {"coordination": 6.1, "bond_A": 2.284, "bader_charge_e": 2.22}, "O": {"coordination": 2.9, "bond_A": 2.075, "bader_charge_e": -1.38}}}, "r²SCAN": {"a_b_c_A": [5.695, 4.935, 5.21]}, "PBEsol": {"a_b_c_A": [5.637, 4.949, 5.177]}, "gap_eV": {"r²SCAN+rVV10": 4.53, "r²SCAN": 4.52, "PBEsol": 4.17, "HSE06": 5.78}, "last_filled_and_first_empty_levels'_shifts_from_the_polar_phase_eV": {"HSE06": [-0.31, 0.07]}, "lowest_sites_found": [{"what": "anion vacancy", "bonded_sites": ["Al", "Hf", "Hf"], "nearest_dopant_A": 2.0}]}}, "r²SCAN+rVV10_structure_of_the_polar_phase": {"cell_A": [[10.481, 0.0, 0.0], [0.0, 10.059, 0.0], [0.0, 0.0, 10.129]], "fractional_positions": {"Al": "0.0523 0.0294 0.0334", "Hf": "0.0151 0.0098 0.4968; 0.9862 0.2394 0.2448; 0.9798 0.2405 0.7515; 0.0138 0.5130 0.9983; 0.0147 0.5053 0.4977; 0.9854 0.7430 0.2485; 0.9874 0.7346 0.7329; 0.2402 0.0062 0.2567; 0.2230 0.0087 0.7570; 0.2670 0.2445 0.9971; 0.2655 0.2406 0.5031; 0.2313 0.5076 0.7488; 0.2613 0.7445 0.9996; 0.2661 0.7429 0.5001; 0.5171 0.0080 0.9975; 0.5159 0.0117 0.4993; 0.4855 0.2391 0.2478; 0.4820 0.2402 0.7474; 0.5108 0.5057 0.9997; 0.5155 0.5104 0.5002; 0.4836 0.7416 0.2520; 0.4790 0.7428 0.7500; 0.7377 0.0062 0.2455; 0.7330 0.0100 0.7444; 0.7677 0.2404 0.9955; 0.7668 0.2410 0.4947; 0.7354 0.5016 0.2512; 0.7318 0.5073 0.7512; 0.7472 0.7365 0.0099; 0.7641 0.7416 0.4983", "Gd": "0.2376 0.5061 0.2492", "O": "0.1475 0.1431 0.1313; 0.1172 0.1474 0.3782; 0.1316 0.1450 0.6312; 0.1056 0.1447 0.8872; 0.0589 0.4039 0.1662; 0.1783 0.4077 0.4456; 0.0617 0.4133 0.6840; 0.1828 0.4136 0.9298; 0.1225 0.6559 0.1180; 0.1124 0.6509 0.3794; 0.1319 0.6444 0.6222; 0.1114 0.6485 0.8696; 0.0669 0.9176 0.1857; 0.1840 0.9128 0.4343; 0.0615 0.9099 0.6784; 0.1539 0.9094 0.9379; 0.3922 0.0962 0.1258; 0.3687 0.1089 0.3762; 0.3817 0.1044 0.6253; 0.3596 0.1050 0.8750; 0.3257 0.3280 0.1692; 0.4297 0.3441 0.4260; 0.3156 0.3399 0.6814; 0.4331 0.3399 0.9243; 0.3885 0.6156 0.1189; 0.3744 0.6141 0.3820; 0.3818 0.6068 0.6269; 0.3597 0.6074 0.8750; 0.3154 0.8393 0.1803; 0.4302 0.8481 0.4266; 0.3097 0.8409 0.6844; 0.4254 0.8460 0.9260; 0.6409 0.1386 0.1219; 0.6189 0.1428 0.3720; 0.6323 0.1471 0.6220; 0.6095 0.1426 0.8733; 0.5671 0.4070 0.1773; 0.6802 0.4091 0.4291; 0.5662 0.4116 0.6813; 0.6834 0.4136 0.9294; 0.6308 0.6375 0.1301; 0.6182 0.6451 0.3761; 0.6335 0.6453 0.6275; 0.6072 0.6443 0.8784; 0.5750 0.8999 0.1691; 0.6823 0.9085 0.4226; 0.5645 0.9090 0.6761; 0.6923 0.9073 0.9238; 0.9038 0.1065 0.1040; 0.8679 0.1041 0.3654; 0.8824 0.1074 0.6161; 0.8522 0.1188 0.8596; 0.8139 0.3316 0.1800; 0.9298 0.3412 0.4218; 0.8144 0.3438 0.6717; 0.9242 0.3551 0.9188; 0.8771 0.6021 0.1237; 0.8651 0.6073 0.3732; 0.8814 0.6032 0.6230; 0.8651 0.6422 0.8760; 0.8246 0.8435 0.1659; 0.9305 0.8423 0.4283; 0.8196 0.8421 0.6782"}}, "notes_on_the_results": {"doubts": ["The cell that is listed as tetragonal is so only on average. It has distorted with the cell's own period, and only 50% of the Hf and Zr that could have eight bonds keep them. An undistorted tetragonal phase would lie higher.", "In LDA, the Pbcn phase relaxed to a structure nearer to the polar phase. It ended 0.12 Å rms from the pure polar phase, with 0 atoms over 0.7 Å from its sites, and 6% of the way to the monoclinic phase."]}, "run_times": ["one phase's search with PET-MAD, and its r²SCAN+rVV10 relaxations in our DFT code, 20 runs (95 atoms): 371 to 4,925 s each on 8 vCPUs (AMD EPYC, Intel Xeon).", "tighter r²SCAN+rVV10 relaxations of the phases in our DFT code, 15 runs (95 atoms): 59 to 209 s each on 8 vCPUs (AMD EPYC, Intel Xeon).", "r²SCAN+rVV10 single points in our DFT code, with a search for lower electronic states and Bader charges (95 atoms): 3,614 s on 8 vCPUs (Intel Xeon).", "the phases, bands and saddle relaxed again in r²SCAN, in our DFT code, with steps from PET-MAD (95 atoms): 3,289 s on 8 vCPUs (AMD EPYC).", "tighter r²SCAN relaxations of the phases in our DFT code (95 atoms): 332 s on 8 vCPUs (Intel Xeon).", "r²SCAN single points in our DFT code, with a search for lower electronic states (95 atoms): 1,237 s on 8 vCPUs (Intel Xeon).", "the phases, bands and saddle relaxed again in PBEsol, in our DFT code, with steps from PET-MAD (95 atoms): 2,324 s on 8 vCPUs (Intel Xeon).", "tighter PBEsol relaxations of the phases in our DFT code (95 atoms): 380 s on 8 vCPUs (AMD EPYC).", "PBEsol single points in our DFT code, with a search for lower electronic states (95 atoms): 695 s on 8 vCPUs (Intel Xeon).", "the phases, bands and saddle relaxed again in LDA, in our DFT code, with steps from PET-MAD (95 atoms): 3,031 s on 8 vCPUs (Intel Xeon).", "tighter LDA relaxations of the phases in our DFT code (95 atoms): 267 s on 8 vCPUs (Intel Xeon).", "LDA single points in our DFT code, with a search for lower electronic states (95 atoms): 326 s on 8 vCPUs (AMD EPYC).", "HSE06 single points in our DFT code, with a search for lower electronic states, 2 runs (95 atoms): 83 to 121 s each on one H100.", "r²SCAN+rVV10 single points in our DFT code, with a search for lower electronic states, 3 runs (95 atoms): 271 to 384 s each on 8 vCPUs (Intel Xeon)."]}